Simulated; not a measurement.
{"formula": "Tl2OsCl6", "space_group": "C2/m", "property": "relaxed structure and formation energy", "method": {"name": "r²SCAN+rVV10", "program": "our DFT code"}, "notes": ["The values with spin–orbit coupling rest on a further run, with no atom moved and the spins started along c. All the others leave it out. In our tests on six compounds, our DFT code and VASP differed by 0.01 eV per atom on average in the coupling's effect on the formation energy.", "The hull is built from a list of measured and predicted phases of these elements, in the same method. Most of those were relaxed by a learned potential and then loosely by DFT, which in a few left the potential's cell as it was.", "In our tests the cohesive energies of 22 transition metals missed by 0.4 eV per atom on average, and a compound carries its elements' errors in proportion.", "Without spin–orbit coupling, which lowers free atoms of Tl, Pb, Bi and Po, the cohesive energy is too high.", "A label such as Cl1 counts that element's sites, in the structure's order.", "The formation energy is relative to hcp Tl, hcp Os and Cl₂ molecules.", "Its gap is called direct or indirect in the zone of the magnetic cell, which is twice as large as the crystal's primitive cell and folds its bands.", "Without a U, the gap in r²SCAN+rVV10 of a compound with moments on an open d shell can be several times too narrow.", "The magnetic orders were compared without spin–orbit coupling, which is strong on Os, and can change which is lowest.", "r²SCAN+rVV10 can choose the wrong magnetic order, or give one to a crystal that really has none."], "values": {"formation_energy_eV_per_atom": -0.978, "energy_above_hull_meV_per_atom": 27, "cohesive_energy_eV_per_atom": 3.33, "band_gap_eV": 0.25, "gap_is_direct": false, "least_direct_gap_eV": 0.41, "density_g_per_cm3": 5.92, "volume_Å3_per_atom": 25.3, "magnetic_order": "antiferromagnetic", "kind_of_order_is_decided_in_this_method": true, "net_moment_μB_per_formula_unit": 0.0, "formation_energy_with_spin_orbit_eV_per_atom": -0.944, "band_gap_with_spin_orbit_eV": 0.17, "dimensions_of_bonding": 3, "is_polar": false, "nearest_neighbours_Å": {"Os–Cl": 2.3, "Tl–Cl": 3.24}, "neighbours": {"Tl": "12 Cl at 3.24 to 3.73 Å [TlCl₁₂ anticuboctahedron]", "Os": "6 Cl (2 at 2.30 and 4 at 2.35 Å) [OsCl₆ octahedron]", "Cl1": "1 Os at 2.30 Å and 4 Tl (1 at 3.36, 2 at 3.46 and 1 at 3.73 Å)", "Cl2": "1 Os at 2.35 Å and 4 Tl at 3.24 to 3.65 Å"}, "lowest_mixture_of_other_formulas": [{"formula": "TlOsCl6", "space_group": "F-43m", "share_of_atoms": 0.711, "formation_energy_eV_per_atom": -0.859, "structure_is_from": "our own calculations"}, {"formula": "TlCl", "space_group": "Pm-3m", "share_of_atoms": 0.267, "formation_energy_eV_per_atom": -1.214, "structure_is_from": "the Materials Project"}, {"formula": "Os", "share_of_atoms": 0.022}], "energy_above_that_mixture_meV_per_atom": -44}, "structure": {"cell": {"a": 11.605, "b": 6.913, "c": 5.677, "beta": 89.46}, "sites": [["Tl", "4i", 0.3417, 0, 0.7748], ["Os", "2a", 0, 0, 0], ["Cl", "4i", 0.1594, 0, 0.2375], ["Cl", "8j", 0.0863, 0.2447, 0.7706]], "relaxed_in": "r²SCAN+rVV10", "before_relaxation": {"source": "a calculated one from the Open Quantum Materials Database", "space_group": "C2/m", "cell": {"a": 12.026, "b": 6.952, "c": 6.016, "beta": 91.02}, "sites": [["Tl", "4i", 0.3314, 0, 0.8068], ["Os", "2a", 0, 0, 0], ["Cl", "4i", 0.1618, 0, 0.2239], ["Cl", "8j", 0.0786, 0.2399, 0.7786]]}}, "notes_on_the_results": {"notes": ["DFT reaches this structure both by itself and after a learned potential has taken the relaxation's first steps. No distortion of lower symmetry was looked for, except any that an order of spins or orbitals brings, so the crystal may be unstable against one.", "Through its 12 Cl, Tl shares faces with 8 Tl and 3 Os, and corners with 6 Tl and 3 Os. Through its 6 Cl, Os shares faces with 6 Tl, and corners with 6 Tl.", "The strongest bonds, judged by their lengths, form a three-dimensional network, which would be layers without the Tl–Cl bonds of 3.65 Å or more.", "The crystal's strongest bonds, judged by their lengths, formed layers before its relaxation, and now form a three-dimensional network. A bond that joins them, Tl–Cl, has shortened from 4.03 to 3.65 Å.", "The crystal lies 27 meV per atom above another structure of this formula, one built by analogy with a form of Tl₂ZrCl₆, in space group I4/mmm. That structure has a formation energy of −1.005 eV per atom and 25.4 Å³ per atom, and is listed with 9 atoms in its primitive cell. On its own mesh of k-points, that structure's gap is 0.3 eV in r²SCAN+rVV10 (a full calculation may find another magnetic order, and a gap that differs by about 1 eV).", "The starting and relaxed structures are both distorted forms of one more symmetric crystal, but about different axes of it. So the two cells' axes are turned against each other, and their lengths and sites can't be compared one by one. The given structure, and any values by direction, are those of one domain of that distortion. A mixture of domains, or warmth, could average the distortion out.", "Spin–orbit coupling changes the gap by at most a third, and on average narrows the direct gaps by under a third of the least one, so the bands are taken not to be inverted by it."], "on_the_method": {"known_error": "On compounds with a large volume per atom in our tests, it missed measured formation enthalpies by 0.06 eV per atom and volumes by 1.7% on average. Its competing phases and elements may have used any of our builds. Put on one zero, their energies agreed within 0.13 meV per atom in nine of ten, but about one magnetic run in fifty ended in another state."}}, "run_times": {"relaxation_and_ground_state": ["The learned potential PET-MAD, first guess at the structure, which DFT may not use (9 atoms): 13 s on 4 vCPUs (AMD EPYC).", "Our DFT code, r²SCAN+rVV10 single point, 4 runs (9 atoms): from 9 s (90 k-points, light settings) to 30 s (48 k-points, spin-polarised) on 4 vCPUs (Intel Xeon), summing to 88 s.", "Our DFT code, r²SCAN+rVV10 single point, 11 runs (spin-polarised): from 7 s (9 atoms, 96 k-points, light settings) to 2.0 min (18 atoms, 180 k-points) on 16 vCPUs (Intel Xeon), summing to 4.3 min.", "Our DFT code, r²SCAN+rVV10 relaxation, 7 runs (spin-polarised): from 17 s (9 atoms, 72 k-points, 5 steps) to 3.0 min (18 atoms, 50 k-points, 15 steps) on 16 vCPUs (Intel Xeon), summing to 8.5 min.", "Our DFT code, r²SCAN+rVV10 relaxation, 2 runs (18 atoms, spin-polarised): 2.5 min (80 k-points, 2 steps) and 33 min (50 k-points, 25 steps) on 32 vCPUs (Intel Xeon).", "Our DFT code, r²SCAN+rVV10 single point (18 atoms, 96 k-points, spin-polarised): 3.9 min on 16 vCPUs (Intel Xeon).", "Our DFT code, r²SCAN+rVV10 single point with band energies, 3 runs (18 atoms, spin-polarised): from 24 s (30 k-points, bands at 15 k-points) to 29 s (80 k-points, bands at 156 k-points) on 16 vCPUs, summing to 81 s.", "Our DFT code, r²SCAN+rVV10+SOC single point with band energies, 2 runs (18 atoms, 30 k-points): 87 s (bands at 15 k-points) and 98 s (with a search for the band edges over many further k-points) on 16 vCPUs (Intel Xeon).", "Together these used 25 vCPU-hours."]}}